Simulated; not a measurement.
{"formula": "Ba2Ag2SeS2", "space_group": "C2/m", "property": "band gap", "method": {"name": "HSE06, without phonons or spin–orbit coupling, but for the values that name the coupling", "program": "dft", "known_error": "In our tests on 80 compounds of Cu or Ag, HSE06 missed the measured gap by 0.35 eV on average, and was usually too narrow."}, "notes": ["Coordinates of k are in the reciprocal axes of the conventional cell."], "structure": {"cell": {"a": 14.774, "b": 4.441, "c": 6.268, "beta": 107.67}, "sites": [["Ag", "4i", 0.0912, 0, 0.6856], ["Ba", "4i", 0.3402, 0, 0.8073], ["Se", "2a", 0, 0, 0], ["S", "4i", 0.3249, 0, 0.3039]], "relaxed_in": "r²SCAN+rVV10", "starting_structure": "a calculated one from the Alexandria database"}, "values": {"band_gap_eV": 1.94, "gap_type": "indirect", "valence_top_at": "zone-boundary point k = (0, 0, 0.5)", "conduction_bottom_at": "Γ", "least_direct_gap_eV": 2.1, "least_direct_gap_at": "Γ", "band_gap_with_spin_orbit_eV": 1.94}, "ground_state": {"method": "r²SCAN+rVV10", "program": "dft", "energy_above_hull_meV_per_atom": 53, "band_gap_eV": 1.38, "magnetic_order": "none"}, "notes_on_the_results": {"notes": ["Spin–orbit coupling doesn't change the gap in r²SCAN on this structure, and so is taken not to change HSE06's."]}, "run_times": {"this_property": ["HSE06 single point with band energies (7 atoms, 100 k-points, bands at 3 k-points): 33 s on 16 vCPUs (AMD EPYC).", "r²SCAN single point, 2 runs (7 atoms): 6 s (48 k-points) and 16 s (200 k-points) on 4 vCPUs (AMD EPYC).", "r²SCAN single point with band energies, 2 runs (7 atoms, 48 k-points): 7 s (bands at 20 k-points) and 16 s (bands at 125 k-points) on 4 vCPUs (AMD EPYC).", "r²SCAN+SOC single point with band energies (7 atoms, 48 k-points, with a search for the band edges over many further k-points): 12 s on 16 vCPUs (Intel Xeon).", "Together these used 15 vCPU-minutes.", "Of these, the runs added for a study of the band edges with spin–orbit coupling (methods run: r²SCAN, r²SCAN+SOC) used 6.2 vCPU-minutes.", "A calculation may also rest on runs that weren't added for it."]}}